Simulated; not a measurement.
{"material": "amorphous Ge₂₅Sb₅Te₅₃S₁₇", "nominal_atomic_percent": {"Ge": 25.0, "S": 17.0, "Sb": 5.0, "Te": 53.0}, "how_its_cells_were_made": "A learned potential (a NEP) cooled 6 melts of about 100 atoms (starting temperature 1200 K) at 0.7 K/ps, under 0.3 GPa, and another, PET-MAD, annealed them. VASP, in r²SCAN+rVV10 without spin, then relaxed each glass's atoms and volume at 0 K. The melts were cooled under a load, which was chosen to bring six trial glasses near their measured densities. So fast a quench leaves more disorder than a real glass has, and the composition may really crystallise or unmix.", "cell": "Number 4 of 6. One cell's values scatter about the glass's.", "atoms_in_the_cell": {"Ge": 25, "S": 17, "Sb": 6, "Te": 54}, "structure": {"method": "A learned potential's quench, last relaxed in r²SCAN+rVV10 by our DFT code.", "cubic_cell_side_angstrom": 15.059, "positions_angstrom": {"Ge": [[0.1, 2.55, 14.89], [13.72, 7.29, 6.8], [0.91, 8.21, 4.21], [12.12, 11.69, 10.07], [3.65, 3.45, 0.04], [13.54, 5.48, 5.09], [3.89, 4.1, 6.98], [14.11, 0.55, 10.94], [3.38, 9.15, 1.69], [5.29, 9.41, 9.56], [3.15, 13.45, 7.08], [10.8, 6.37, 13.9], [12.43, 9.31, 13.4], [6.34, 6.09, 8.55], [6.72, 0.83, 14.05], [6.22, 0.47, 6.96], [1.39, 14.39, 13.64], [2.57, 1.07, 4.71], [3.15, 6.61, 9.97], [4.28, 6.72, 14.16], [3.07, 12.98, 10.94], [13.41, 3.67, 8.4], [9.29, 14.2, 6.72], [6.09, 11.68, 0.62], [11.98, 2.03, 5.03]], "S": [[1.92, 2.46, 1.24], [2.12, 14.91, 11.56], [3.43, 5.54, 0.81], [3.35, 8.57, 8.87], [0.5, 8.51, 6.39], [5.49, 5.68, 6.55], [2.12, 12.35, 5.31], [5.1, 5.59, 10.32], [7.95, 12.61, 5.84], [4.96, 8.58, 0.22], [8.07, 4.86, 9.05], [2.95, 11.44, 12.57], [11.36, 13.45, 7.01], [6.97, 8.28, 8.52], [14.61, 0.42, 14.32], [14.62, 2.52, 9.88], [9.73, 5.25, 0.42]], "Sb": [[9.39, 11.0, 4.68], [10.81, 1.83, 12.99], [7.79, 6.78, 0.72], [4.36, 12.11, 4.36], [8.37, 8.3, 11.09], [9.4, 4.92, 6.83]], "Te": [[3.55, 8.3, 4.14], [14.69, 3.42, 6.12], [13.83, 6.17, 9.19], [5.88, 2.39, 0.97], [11.07, 5.22, 11.62], [7.27, 13.45, 2.22], [14.44, 14.63, 5.8], [0.34, 0.59, 3.38], [9.36, 0.86, 4.64], [4.53, 2.0, 8.42], [5.38, 11.59, 8.16], [0.67, 4.47, 13.26], [1.78, 5.15, 8.22], [5.52, 13.56, 10.09], [13.17, 7.14, 14.67], [2.39, 7.4, 12.4], [15.01, 10.16, 2.71], [14.27, 13.47, 9.05], [11.77, 9.01, 6.74], [8.49, 7.25, 4.28], [1.64, 0.75, 7.2], [13.35, 9.49, 11.02], [8.24, 0.04, 8.87], [7.45, 2.58, 5.68], [6.54, 5.65, 13.47], [11.39, 0.31, 10.53], [0.69, 11.88, 13.49], [3.09, 3.25, 12.58], [9.2, 0.11, 14.6], [3.38, 3.56, 4.47], [11.64, 13.07, 4.59], [5.96, 9.52, 12.05], [8.84, 3.42, 11.88], [6.19, 1.7, 11.71], [3.49, 11.77, 1.65], [9.25, 10.82, 10.04], [9.47, 11.82, 1.92], [11.79, 13.11, 12.53], [13.07, 3.35, 1.16], [5.25, 13.65, 13.86], [6.81, 9.47, 4.51], [10.95, 2.88, 8.26], [10.31, 7.3, 8.29], [12.27, 0.98, 2.38], [1.02, 8.67, 0.68], [0.01, 6.03, 3.1], [4.82, 14.9, 4.07], [6.94, 5.39, 3.0], [3.31, 0.01, 0.21], [11.24, 4.65, 4.21], [9.05, 12.48, 12.27], [9.76, 8.84, 13.69], [12.68, 11.42, 14.85], [1.6, 12.04, 8.92]]}}, "density": {"method": "The volume that VASP's r²SCAN+rVV10 gave after the learned potential's quench.", "known_error": "It was about 4% under the measured density in 32 chalcogenide glasses and films.", "g_per_cm3": 4.85}, "thermal_conductivity": {"method": "Calculated by the harmonic theory of Allen and Feldman, in r²SCAN+rVV10 without spin, by our plane-wave PAW DFT code. That relaxed the cell's atoms again at its volume, to 0.003 eV/Å, and found its force constants by perturbation theory, at 300 eV and Γ. They were interpolated to 4×4×4 wavevectors, with the long-ranged forces of the Born charges. A mode's diffusivity sums its couplings to the others by the heat flux, and we gave that sum's delta function a Gaussian's standard deviation of 0.34 meV, which is four spacings of the lower half of the modes. The modes have Bose–Einstein statistics, and the structure is frozen at every temperature. Anharmonicity, the long free paths of sound waves, any electrons' heat and a film's interfaces are left out.", "known_error": "It usually reads low, and it failed its check on changes. For about 35 chalcogenide glasses and films at room temperature, it gave a median of about 0.75 of the measured value, and 0.6 to 1.15 for eight in ten. Most bulk selenides read about 0.7, as did Ge₂Sb₂Te₅, the best-measured film, while one laboratory's films and two Te-rich glasses mostly read high. It followed the changes among bulk Ge–Ga–Se glasses, but among like tellurides it did worse than assuming none. Other temperatures are unchecked, and many such glasses soften or crystallise below 600 K.", "at_300_k_w_per_m_k": 0.12, "along_x_y_and_z_at_300_k_w_per_m_k": [0.137, 0.127, 0.0949], "by_temperature_w_per_m_k": {"100 K": 0.112, "150 K": 0.116, "200 K": 0.118, "250 K": 0.119, "300 K": 0.12, "400 K": 0.12, "500 K": 0.12, "600 K": 0.121}}, "dielectric_response": {"method": "Perturbation theory in r²SCAN+rVV10 by our DFT code, on one shifted k-point, with the ions' part from the harmonic modes at Γ. One soft mode can dominate that part in a cell.", "known_error": "These weren't checked against measurements, and defect levels in a quenched cell's gap can inflate them. In 99 chalcogenide cells the electronic constant was a median 6% above that of a method in VASP, and the static one 9%. In this cell, the program warned that the k-points may be too few for this response.", "electronic_dielectric_constant": 12.7, "static_dielectric_constant": 23.7, "mean_born_charges_e": {"Ge": 2.33, "S": -2.05, "Sb": 3.14, "Te": -0.78}}, "run_times": ["r²SCAN+rVV10 relaxation, perturbation theory with a field and Allen–Feldman sums in our DFT code (102 atoms): 2,906 s on 16 vCPUs (AMD EPYC)."]}